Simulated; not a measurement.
{"molecule": "MoCpCl2", "what": "How dichloro(cyclopentadienyl)molybdenum ionises, takes up an electron and breaks into ions, in the gas", "formula": "C5H5Cl2Mo", "ligands": {"Cp": "cyclopentadienyl"}, "about": "Each species is calculated as one molecule in vacuum, in its lowest form found. Molecules are chosen to fill series, and some have never been made.", "series": ["The ions of MCpCl2, in the gas", "The ions of MoCl2X, in the gas", "The ions of MoCpX2, in the gas", "The ions of MoCpₙCl2, in the gas", "The ions of MoCp₃₋ₙClₙ, in the gas", "The ions of MoCpClₙ, in the gas", "Ions by the loss of Cp from MCpCl2, in the gas", "Ions by the loss of X from MoCl2X, in the gas", "Ions by the loss of Cp from MoCpX2, in the gas", "Ions by the loss of Cp from MoCpClₙ, in the gas", "Ions by the loss of Cl from MCpCl2, in the gas", "Ions by the loss of Cl from MoCl2X, in the gas", "Ions by the loss of X from MoCpX2, in the gas", "Ions by the loss of Cl from MoCpₙCl2, in the gas", "Ions by the loss of Cl from MoCp₃₋ₙClₙ, in the gas"], "method": {"program": "PySCF 2.15.1, with density fitting. Our own code converges most of its orbitals, by direct minimisation, moves the atoms, and does some of its sums in a faster order.", "structures": "Relaxed in ωB97X-D3(BJ) and def2-TZVP (def2-SVP on C and H past 12 atoms), with core potentials beyond Kr, and with diffuse s and p functions for an anion. Differences of its forces gave the harmonic vibrations. Hirshfeld's charges and spins rest on spherical, spin-restricted Hartree–Fock atoms in their ground configurations, with fractional fillings.", "search": "A neutral's shapes, conformers and spins were searched with the learned potential OrbMol-v2, and then with DFT. Each ion was relaxed in its likely spins, first in def2-SVP, from the neutral's structure, from forms that the potential proposed and, with up to 8 atoms, from stretched and bent ones. It's the lowest form that any start reached, even if its bonds changed. Other isomers weren't searched for, and may lie lower.", "energies": "Differences of single points on those structures, with all electrons and scalar relativity (X2C), in x2c-TZVPPall with diffuse s, p and d functions (on H, x2c-TZVPall with a diffuse s). Each electronic state is the lowest found in ωB97X-D3(BJ), and the other methods start from it. Open shells are unrestricted, and so is a singlet where that was found to lower it. The main method is ωB97M-V, whose VV10 term is added after convergence, and B2GP-PLYP is a double hybrid. Each species has the spin that is lowest in ωB97M-V, unless all three other functionals put another lower. PBE0, and r²SCAN more so, tend to spread a hole or an extra electron too widely, which makes such ions too stable. An anion counts only if it holds its electron, in ωB97M-V and at its own structure, since the energy of one that doesn't depends on the basis.", "CCSD(T)": "On BHandHLYP's determinant of the same state, in x2c-QZVPPall with diffuse s to f functions (on H, x2c-TZVPPall with diffuse s and p). The empty orbitals are cut to the natural ones with fillings over about 10⁻⁴, and MP2 adds the rest. The valence is correlated, with the outer core of groups 1 to 12 and the filled d shell of groups 13 and 14. It isn't extrapolated to a complete basis.", "shared_terms": "Every method's value includes the same spin–orbit shift, from two-component X2C with Boettger's screening, in a split-valence basis, with 30% exact and 70% non-collinear Slater exchange, whose spin part is scaled where a transition metal's spin would otherwise change. In tests that scaling itself lowered a state by up to 0.14 eV (2% of an ionisation energy), and which states had it isn't recorded. The shift can also miss much of a degenerate level's lowering, which matters most in small radicals of heavy metals. Adiabatic values and thresholds are for 0 K, with the same unscaled zero-point energies. Vertical ones have none. An affinity is positive where the anion lies below the neutral.", "neutrals_whose_search_was_refined_in_PBE0-D3(BJ)_in_dft": ["MoCl2", "Cp"]}, "checks_against_measurements": ["On 24 measured vertical ionisation energies of transition metals' compounds (d⁰ and d¹⁰ halides and oxides, metallocenes and two carbonyls), ωB97M-V is off by a mean of 0.22 eV (2.3%), which passes the limit of 5% that was set beforehand, as do its trends. It had no case like this one, so this counts as unchecked.", "On 23 measured adiabatic ionisation energies of transition metals' compounds (small oxides, carbonyls, Cp compounds and three monofluorides), ωB97M-V is off by a mean of 0.22 eV (2.9%), which passes the limit of 5% that was set beforehand, as do its trends. It had no case like this one, so this counts as unchecked.", "On 36 measured adiabatic electron affinities of transition metals' compounds (mostly oxides and carbonyls, with only two halides), ωB97M-V is off by a mean of 0.20 eV (9.8%), which passes the limit of 12% that was set beforehand, as do its trends. It had no case like this one, so this counts as unchecked.", "On 14 measured vertical detachment energies (two thirds of them of metal halides' closed-shell anions), ωB97M-V is off by a mean of 0.13 eV (2.7%), but that is too few to judge. It gave no value for 1 more. Its mean signed error is -2.0%, and its largest is 0.22 eV. Its differences between related molecules are 17% off, and 5 of the 5 that are clearly not zero have the right sign. The other methods' mean errors are PBE0-D3(BJ) 11.1% on 14, r²SCAN-D4 15.0% on 14, B2GP-PLYP-D3(BJ) 5.4% on 14, CCSD(T) 1.2% on 14.", "On 16 measured thresholds of dissociative ionisation (of halomethanes, three hydrides and three carbonyls), ωB97M-V is off by a mean of 0.25 eV (2.1%), which passes the limit of 3% that was set beforehand, as do its trends. It had no case like this one, so this counts as unchecked.", "Vertical affinities and the other thresholds have no check of their own."], "check_of_the_search": "120 of these molecules, of up to 25 atoms, were drawn at random and calculated again from other starts, with twice the search. Of 63 main-group ones, 59 kept their ionisation energies and adiabatic affinity within 0.05 eV (about 0.5% of an ionisation energy), and in 1 a value changed by over 0.2 eV or only one search found the ion. Of 57 with a transition metal, 54 kept their ionisation energies and adiabatic affinity within 0.05 eV (about 0.5% of an ionisation energy), and in none a value changed by over 0.2 eV or only one search found the ion.", "check_in_a_second_code": "Psi4 1.11 repeated ωB97M-V's single points for 56 small molecules drawn at random, from its own first guess and with no search for the electronic state. Of 99 adiabatic ionisation energies and affinities, 88 agree within 0.02 eV (about 0.2% of an ionisation energy, or 1% of an affinity), and 9 differ by over 0.1 eV. In 8 of those Psi4's total energies are the higher, as they would be if it stopped in a higher state. The median difference is 0.3 meV. ", "ionisation": {"vertical_ionisation_energy": {"eV": {"ωB97M-V": 7.68, "PBE0-D3(BJ)": 7.56, "r²SCAN-D4": 7.39, "B2GP-PLYP-D3(BJ)": 7.44, "CCSD(T)": 7.57}, "agreement": "They agree on its sign, and span 0.29 eV (4% of ωB97M-V's).", "of_which_eV": {"spin–orbit": 0.0}}, "adiabatic_ionisation_energy": {"eV": {"ωB97M-V": 7.35, "PBE0-D3(BJ)": 7.22, "r²SCAN-D4": 7.11, "B2GP-PLYP-D3(BJ)": 7.11, "CCSD(T)": 7.26}, "agreement": "They agree on its sign, and span 0.24 eV (3% of ωB97M-V's).", "of_which_eV": {"zero-point": 0.03, "spin–orbit": 0.0}}, "the_ion's_relaxation_from_the_neutral's_structure_in_ωB97M-V_eV": -0.36, "the_orbital_that_is_emptied_in_ωB97M-V": {"percent_on": {"Mo 4d": 64, "Cl 3p": 28, "C 2p": 5}, "rms_radius_Å": 1.7, "without_that_electron_it_is_a": "triplet"}}, "attachment": {"vertical_electron_affinity": {"eV": {"ωB97M-V": 1.6, "PBE0-D3(BJ)": 1.42, "r²SCAN-D4": 1.4, "B2GP-PLYP-D3(BJ)": 1.56, "CCSD(T)": 1.61}, "agreement": "They agree on its sign, and span 0.21 eV (13% of ωB97M-V's).", "of_which_eV": {"spin–orbit": 0.01}}, "adiabatic_electron_affinity": {"eV": {"ωB97M-V": 1.78, "PBE0-D3(BJ)": 1.62, "r²SCAN-D4": 1.62, "B2GP-PLYP-D3(BJ)": 1.77, "CCSD(T)": 1.82}, "agreement": "They agree on its sign, and span 0.20 eV (11% of ωB97M-V's).", "of_which_eV": {"zero-point": 0.06, "spin–orbit": 0.0}}, "anion's_vertical_detachment_energy": {"eV": {"ωB97M-V": 1.94, "PBE0-D3(BJ)": 1.79, "r²SCAN-D4": 1.78, "B2GP-PLYP-D3(BJ)": 1.94, "CCSD(T)": 1.98}, "agreement": "They agree on its sign, and span 0.20 eV (10% of ωB97M-V's).", "of_which_eV": {"spin–orbit": 0.0}}, "the_ion's_relaxation_from_the_neutral's_structure_in_ωB97M-V_eV": -0.13, "the_extra_electron's_orbital_in_the_relaxed_anion_in_ωB97M-V": {"percent_on": {"Mo 4d": 76, "C 2p": 12, "Mo 5s": 8}, "rms_radius_Å": 1.6, "without_that_electron_it_is_a": "quartet"}}, "breaking": {"a_threshold_is": "The least energy that an electron has to bring, for two parts at rest in their lowest forms. An ion can appear later than that, since no barrier or rate of breaking is calculated, and attachment happens only at the molecule's resonances, which aren't calculated either. A negative threshold means that the step gives out energy. To break a bond into neutrals or an ion pair, an electron usually has to excite the molecule first, which can take several eV more than the energy given. Only the breaks that are listed were calculated, and another, such as one within a ligand or the loss of H2 or HX, may need less.", "breaks": [{"parts": [{"species": "MoCl2", "name": "molybdenum dichloride", "spins": {"MoCl2": "quintet", "MoCl2⁺": "quartet", "MoCl2⁻": "sextet"}, "in_ωB97M-V_eV": {"adiabatic ionisation energy": 8.69, "adiabatic electron affinity": 2.35}}, {"species": "Cp", "name": "cyclopentadienyl radical", "spins": {"Cp": "doublet", "Cp⁺": "triplet", "Cp⁻": "singlet"}, "in_ωB97M-V_eV": {"adiabatic ionisation energy": 8.32, "adiabatic electron affinity": 1.78}}], "thresholds": [{"bond dissociation energy at 0 K": "MoCpCl2 → MoCl2 + Cp", "eV": {"ωB97M-V": 3.79, "PBE0-D3(BJ)": 3.74, "r²SCAN-D4": 3.67, "B2GP-PLYP-D3(BJ)": 3.96, "CCSD(T)": 3.95}, "agreement": "They agree on its sign, and span 0.29 eV (8% of ωB97M-V's).", "of_which_eV": {"zero-point": -0.19, "spin–orbit": 0.0}}, {"dissociative ionisation": "e⁻ + MoCpCl2 → MoCl2⁺ + Cp + 2 e⁻", "eV": {"ωB97M-V": 12.49, "PBE0-D3(BJ)": 12.38, "r²SCAN-D4": 12.19, "B2GP-PLYP-D3(BJ)": 12.52, "CCSD(T)": 12.57}, "agreement": "They agree on its sign, and span 0.38 eV (3% of ωB97M-V's).", "of_which_eV": {"zero-point": -0.18, "spin–orbit": -0.01}, "dissociation_energy_of_MoCpCl2⁺_into_these_in_ωB97M-V_eV": 5.14}, {"dissociative ionisation": "e⁻ + MoCpCl2 → MoCl2 + Cp⁺ + 2 e⁻", "eV": {"ωB97M-V": 12.11, "PBE0-D3(BJ)": 11.99, "r²SCAN-D4": 11.86, "B2GP-PLYP-D3(BJ)": 12.15, "CCSD(T)": 12.34}, "agreement": "They agree on its sign, and span 0.48 eV (4% of ωB97M-V's).", "of_which_eV": {"zero-point": -0.11, "spin–orbit": 0.0}, "dissociation_energy_of_MoCpCl2⁺_into_these_in_ωB97M-V_eV": 4.77}, {"dissociative attachment": "e⁻ + MoCpCl2 → MoCl2⁻ + Cp", "eV": {"ωB97M-V": 1.44, "PBE0-D3(BJ)": 1.36, "r²SCAN-D4": 1.33, "B2GP-PLYP-D3(BJ)": 1.6, "CCSD(T)": 1.5}, "agreement": "They agree on its sign, and span 0.27 eV (19% of ωB97M-V's).", "of_which_eV": {"zero-point": -0.2, "spin–orbit": 0.01}, "dissociation_energy_of_MoCpCl2⁻_into_these_in_ωB97M-V_eV": 3.22}, {"dissociative attachment": "e⁻ + MoCpCl2 → MoCl2 + Cp⁻", "eV": {"ωB97M-V": 2.01, "PBE0-D3(BJ)": 2.01, "r²SCAN-D4": 1.98, "B2GP-PLYP-D3(BJ)": 2.12, "CCSD(T)": 2.14}, "agreement": "They agree on its sign, and span 0.16 eV (8% of ωB97M-V's).", "of_which_eV": {"zero-point": -0.19, "spin–orbit": 0.0}, "dissociation_energy_of_MoCpCl2⁻_into_these_in_ωB97M-V_eV": 3.8}, {"ion pair": "e⁻ + MoCpCl2 → MoCl2⁻ + Cp⁺ + e⁻", "eV": {"ωB97M-V": 9.76, "PBE0-D3(BJ)": 9.61, "r²SCAN-D4": 9.52, "B2GP-PLYP-D3(BJ)": 9.78, "CCSD(T)": 9.9}, "agreement": "They agree on its sign, and span 0.38 eV (4% of ωB97M-V's).", "of_which_eV": {"zero-point": -0.12, "spin–orbit": 0.01}}]}, {"parts": [{"species": "MoCpCl", "name": "chloro(cyclopentadienyl)molybdenum", "spins": {"MoCpCl": "triplet", "MoCpCl⁺": "quartet", "MoCpCl⁻": "doublet"}, "in_ωB97M-V_eV": {"adiabatic ionisation energy": 6.64, "adiabatic electron affinity": 0.92}}, {"species": "Cl", "name": "chlorine atom", "spins": {"Cl": "doublet", "Cl⁺": "triplet", "Cl⁻": "singlet"}, "in_ωB97M-V_eV": {"adiabatic ionisation energy": 12.99, "adiabatic electron affinity": 3.59}}], "thresholds": [{"bond dissociation energy at 0 K": "MoCpCl2 → MoCpCl + Cl", "eV": {"ωB97M-V": 3.9, "PBE0-D3(BJ)": 3.91, "r²SCAN-D4": 4.03, "B2GP-PLYP-D3(BJ)": 3.78, "CCSD(T)": 3.83}, "agreement": "They agree on its sign, and span 0.25 eV (6% of ωB97M-V's).", "of_which_eV": {"zero-point": -0.07, "spin–orbit": -0.04}}, {"dissociative ionisation": "e⁻ + MoCpCl2 → MoCpCl⁺ + Cl + 2 e⁻", "eV": {"ωB97M-V": 10.54, "PBE0-D3(BJ)": 10.41, "r²SCAN-D4": 10.51, "B2GP-PLYP-D3(BJ)": 10.37, "CCSD(T)": 10.45}, "agreement": "They agree on its sign, and span 0.17 eV (2% of ωB97M-V's).", "of_which_eV": {"zero-point": -0.02, "spin–orbit": -0.04}, "dissociation_energy_of_MoCpCl2⁺_into_these_in_ωB97M-V_eV": 3.19}, {"dissociative ionisation": "e⁻ + MoCpCl2 → MoCpCl + Cl⁺ + 2 e⁻", "eV": {"ωB97M-V": 16.89, "PBE0-D3(BJ)": 16.88, "r²SCAN-D4": 17.06, "B2GP-PLYP-D3(BJ)": 16.67, "CCSD(T)": 16.73}, "agreement": "They agree on its sign, and span 0.39 eV (2% of ωB97M-V's).", "of_which_eV": {"zero-point": -0.07, "spin–orbit": -0.01}, "dissociation_energy_of_MoCpCl2⁺_into_these_in_ωB97M-V_eV": 9.54}, {"dissociative attachment": "e⁻ + MoCpCl2 → MoCpCl⁻ + Cl", "eV": {"ωB97M-V": 2.98, "PBE0-D3(BJ)": 3.17, "r²SCAN-D4": 3.29, "B2GP-PLYP-D3(BJ)": 2.79, "CCSD(T)": 2.81}, "agreement": "They agree on its sign, and span 0.50 eV (17% of ωB97M-V's).", "of_which_eV": {"zero-point": -0.12, "spin–orbit": -0.04}, "dissociation_energy_of_MoCpCl2⁻_into_these_in_ωB97M-V_eV": 4.76}, {"dissociative attachment": "e⁻ + MoCpCl2 → MoCpCl + Cl⁻", "eV": {"ωB97M-V": 0.31, "PBE0-D3(BJ)": 0.39, "r²SCAN-D4": 0.46, "B2GP-PLYP-D3(BJ)": 0.28, "CCSD(T)": 0.31}, "agreement": "They agree on its sign, and span 0.18 eV (58% of ωB97M-V's).", "of_which_eV": {"zero-point": -0.07, "spin–orbit": 0.0}, "dissociation_energy_of_MoCpCl2⁻_into_these_in_ωB97M-V_eV": 2.1}, {"ion pair": "e⁻ + MoCpCl2 → MoCpCl⁺ + Cl⁻ + e⁻", "eV": {"ωB97M-V": 6.95, "PBE0-D3(BJ)": 6.89, "r²SCAN-D4": 6.94, "B2GP-PLYP-D3(BJ)": 6.87, "CCSD(T)": 6.93}, "agreement": "They agree on its sign, and span 0.08 eV (1% of ωB97M-V's).", "of_which_eV": {"zero-point": -0.02, "spin–orbit": 0.0}}]}], "notes": ["In ωB97M-V the lowest dissociative ionisation here is e⁻ + MoCpCl2 → MoCpCl⁺ + Cl + 2 e⁻, at 10.54 eV. It's the lowest in the other methods too.", "In ωB97M-V the lowest dissociative attachment here is e⁻ + MoCpCl2 → MoCpCl + Cl⁻, at 0.31 eV. It's the lowest in the other methods too."]}, "structures": [{"species": "MoCpCl2", "spin": "quartet", "⟨S²⟩_in_ωB97M-V": 3.77, "spins_relaxed": ["doublet", "quartet"], "electronic_energies_of_other_low_spins_over_this_one_eV": {"doublet": {"ωB97M-V": 0.21, "PBE0-D3(BJ)": 0.28, "r²SCAN-D4": 0.22, "B2GP-PLYP-D3(BJ)": 0.23, "note": "This is a mixture of spins (⟨S²⟩ is 1.01 in ωB97M-V), so the pure doublet's gap may differ much."}}, "starts_relaxed": {"by the learned potential": 50, "by DFT": 2}, "in_ωB97X-D3(BJ)": {"parts": [{"part": "Mo", "count": 1, "Hirshfeld_charge_e": 0.51, "Hirshfeld_spin": 2.46}, {"part": "Cp", "count": 1, "distances_Å": {"Mo–C": [2.287, 2.291, 2.307, 2.311, 2.322]}, "Hirshfeld_charge_e": 0.09, "Hirshfeld_spin": 0.22}, {"part": "Cl", "count": 2, "distances_Å": {"Mo–Cl": 2.312}, "Hirshfeld_charge_e": -0.3, "Hirshfeld_spin": 0.16}], "angles_degrees": {"Cl–Mo–Cl": [98], "Cl–Mo–Cp": [131]}, "zero_point_energy_eV": 2.386, "atoms_Å": "Mo 0.000 0.000 0.000; C -1.546 -1.638 0.419; C -0.319 -2.079 0.982; C 0.053 -1.138 1.983; C -0.982 -0.152 2.086; C -1.966 -0.457 1.117; H -2.082 -2.119 -0.399; H 0.267 -2.939 0.657; H 0.964 -1.170 2.581; H -0.986 0.706 2.758; H -2.866 0.122 0.912; Cl -0.106 2.268 -0.436; Cl 1.573 -0.573 -1.596"}}, {"species": "MoCpCl2⁺", "spin": "triplet", "⟨S²⟩_in_ωB97M-V": 2.02, "spins_relaxed": ["singlet", "triplet", "quintet"], "electronic_energies_of_other_low_spins_over_this_one_eV": {"singlet": {"ωB97M-V": 0.22, "PBE0-D3(BJ)": 0.27, "r²SCAN-D4": 0.24, "B2GP-PLYP-D3(BJ)": 0.22, "note": "This is a mixture of spins (⟨S²⟩ is 0.80 in ωB97M-V), so the pure singlet's gap may differ much. It's probably about twice as large."}}, "starts_relaxed": {"by the learned potential": 48, "by DFT": 5}, "in_ωB97X-D3(BJ)": {"parts": [{"part": "Mo", "count": 1, "Hirshfeld_charge_e": 0.71, "Hirshfeld_spin": 1.69}, {"part": "Cp", "count": 1, "distances_Å": {"Mo–C": [2.273, 2.279, 2.284, 2.288, 2.331]}, "Hirshfeld_charge_e": 0.45, "Hirshfeld_spin": 0.09}, {"part": "Cl", "count": 2, "distances_Å": {"Mo–Cl": 2.21}, "Hirshfeld_charge_e": -0.08, "Hirshfeld_spin": 0.11}], "angles_degrees": {"Cl–Mo–Cl": [117], "Cl–Mo–Cp": [120, 123]}, "zero_point_energy_eV": 2.416, "atoms_Å": "Mo 0.000 0.000 0.000; C 0.178 1.042 -2.025; C 1.060 1.675 -1.112; C 0.267 2.262 -0.070; C -1.100 2.022 -0.367; C -1.159 1.228 -1.544; H 0.464 0.474 -2.911; H 2.150 1.689 -1.172; H 0.650 2.804 0.798; H -1.950 2.316 0.249; H -2.066 0.834 -2.007; Cl 1.463 -1.584 -0.487; Cl -1.314 -0.344 1.749"}}, {"species": "MoCpCl2⁻", "spin": "triplet", "⟨S²⟩_in_ωB97M-V": 2.01, "spins_relaxed": ["singlet", "triplet", "quintet"], "electronic_energies_of_other_low_spins_over_this_one_eV": {"quintet": {"ωB97M-V": 0.28, "PBE0-D3(BJ)": 0.22, "r²SCAN-D4": 0.28, "B2GP-PLYP-D3(BJ)": 0.36}, "singlet": {"ωB97M-V": 0.31, "PBE0-D3(BJ)": 0.33, "r²SCAN-D4": 0.37, "B2GP-PLYP-D3(BJ)": 0.33, "note": "This is a mixture of spins (⟨S²⟩ is 0.66 in ωB97M-V), so the pure singlet's gap may differ much."}}, "starts_relaxed": {"by the learned potential": 66, "by DFT": 6}, "in_ωB97X-D3(BJ)": {"parts": [{"part": "Mo", "count": 1, "Hirshfeld_charge_e": 0.29, "Hirshfeld_spin": 1.59}, {"part": "Cp", "count": 1, "distances_Å": {"Mo–C": [2.206, 2.214, 2.237, 2.291, 2.303]}, "Hirshfeld_charge_e": -0.43, "Hirshfeld_spin": 0.2}, {"part": "Cl", "count": 1, "distances_Å": {"Mo–Cl": 2.415}, "Hirshfeld_charge_e": -0.44, "Hirshfeld_spin": 0.1}, {"part": "Cl", "count": 1, "distances_Å": {"Mo–Cl": 2.392}, "Hirshfeld_charge_e": -0.42, "Hirshfeld_spin": 0.1}], "angles_degrees": {"Cl–Mo–Cl": [97], "Cl–Mo–Cp": [130, 132]}, "zero_point_energy_eV": 2.324, "atoms_Å": "Mo 0.000 0.000 0.000; C -1.545 -1.577 0.359; C -0.282 -1.989 0.912; C 0.095 -1.053 1.945; C -0.987 -0.116 2.064; C -1.975 -0.432 1.103; H -2.116 -2.086 -0.418; H 0.318 -2.833 0.569; H 0.963 -1.117 2.601; H -1.000 0.755 2.720; H -2.873 0.154 0.900; Cl -0.110 2.366 -0.469; Cl 1.662 -0.563 -1.626"}}], "run_times": ["search over shapes, conformers and spins, with the learned potential OrbMol-v2, 2 runs (12 to 13 atoms): 37 to 56 s each on 4 vCPUs (AMD EPYC, Intel Xeon).", "ωB97X-D3(BJ) relaxations of a neutral species, with its vibrations, and its single points in four functionals and with spin–orbit coupling, and its ions at that structure, its Hartree–Fock orbitals and its dipole in small fields, in PySCF, 2 runs (12 to 13 atoms): 1,974 to 2,720 s each on 8 vCPUs (AMD EPYC).", "CCSD(T) in a quadruple-zeta basis, in PySCF, 6 runs (13 atoms): 7,892 to 12,910 s each on 32 vCPUs (AMD EPYC, Intel Xeon).", "search over the ions' shapes, conformers and spins, with the learned potential OrbMol-v2, 4 runs (3 to 13 atoms): 19 to 109 s each on 4 vCPUs (AMD EPYC, Intel Xeon).", "ωB97X-D3(BJ) relaxations of a cation, with its vibrations, and its single points in four functionals and with spin–orbit coupling, in PySCF, 2 runs (12 to 13 atoms): 1,480 to 1,692 s each on 8 vCPUs (AMD EPYC, Intel Xeon).", "ωB97X-D3(BJ) relaxations of an anion, with its vibrations, and its single points in four functionals and with spin–orbit coupling, in PySCF, 2 runs (12 to 13 atoms): 2,426 to 2,739 s each on 8 vCPUs (AMD EPYC).", "ωB97X-D3(BJ) relaxations of a neutral species, with its vibrations, and its single points in four functionals and with spin–orbit coupling, and its ions at that structure, its Hartree–Fock orbitals and its dipole in small fields, in PySCF, 3 runs (1 to 10 atoms): 20 to 558 s each on 4 vCPUs (AMD EPYC).", "CCSD(T) in a quadruple-zeta basis, in PySCF, 9 runs (3 to 10 atoms): 145 to 487 s each on 8 vCPUs (AMD EPYC, Intel Xeon).", "ωB97X-D3(BJ) relaxations of a cation, with its vibrations, and its single points in four functionals and with spin–orbit coupling, in PySCF, 3 runs (1 to 10 atoms): 14 to 537 s each on 4 vCPUs (AMD EPYC, Intel Xeon).", "ωB97X-D3(BJ) relaxations of an anion, with its vibrations, and its single points in four functionals and with spin–orbit coupling, in PySCF, 3 runs (1 to 10 atoms): 13 to 485 s each on 4 vCPUs (AMD EPYC, Intel Xeon).", "CCSD(T) in a quadruple-zeta basis, in PySCF, 6 runs (12 atoms): 2,854 to 6,914 s each on 16 vCPUs (AMD EPYC, Intel Xeon).", "CCSD(T) in a quadruple-zeta basis, in PySCF, 3 runs (1 atoms): 6 to 10 s each on 4 vCPUs (AMD EPYC)."]}